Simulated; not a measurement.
{"material": "amorphous ZrO₂", "defect": "interstitial Ag", "method": "These results are calculated by density functional theory, in the hybrid HSE06 unless a key names another functional. The film is modelled by 6 periodic cells, with no surface, which were chosen from 12 for a low energy and a wide gap. First the learned potential PET-MAD-S 1.6 quenched them from the melt at about 70 K/ps, with springs to keep hot anions from pairing. r²SCAN then aged each by keeping whichever of over 100 local disturbances lowered it, and r²SCAN+rVV10 relaxed it to zero stress. Plain r²SCAN then relaxed its atoms once more. Each site is a random hollow of a cell. The film only relaxes about the defect, and isn't melted or annealed with it, so an impurity that was there during growth may be bonded otherwise. The search can move the defect by a bond or more, and to another place at each charge. Our plane-wave PAW DFT code relaxed each charge at fixed volume and spin, first in r²SCAN (500 eV) from distorted starts and from the neighbouring charges' structures, and then in HSE06 (450 eV) from the best of those, and at some sites also from the bond that two holes make in the cell with nothing added, at Γ. Spin–orbit coupling and zero-point motion are left out. Charged cells have Kumagai and Oba's correction, and vertical levels that of Gake et al., both in our own code, with the film's dielectric constants from perturbation theory in r²SCAN, at Γ in one to three of its cells. A carrier that is trapped away from the defect gets a point charge of its own, even in a neutral cell. Where such a neutral has one pair and no spin, the defect's point charge is shifted by the dipole of the ions' moves. With a distant carrier the correction is rough, and can be off by more than the error stated below.", "known_error": "In our tests, mostly on vacancies, H and main-group guests in oxides and nitrides, a site's thermodynamic level in HSE06 moved by 0.05 eV in VASP at the same structures (root mean square), by 0.2 in a cell four times as large, and by 0.2 with 60% more starts, which moved a mean of six sites by 0.1. Most hardly moved, and a few by 1 eV or more. Those starts moved HSE06's vertical levels by 0.4 eV, and formation energies in both HSE06 and r²SCAN by 0.2, apart from two sites in Si₃N₄. Where we compared them, HSE06's gaps of such cells lay from about 1.5 eV under measured ones (SiO₂ and AlN) to about 1 over (Nb₂O₅), so whether a level near an edge is in a real film's gap isn't settled.", "check_against_measurements": "In HSE06, eleven vertical levels in amorphous oxides were 0.9 eV from measured absorption, photoemission and detrapping energies (root mean square), which misses our bar of 0.6, though an absorption also has the attraction that these leave out. The error in a change was 1.2 eV, against 2.1 for predicting none. HSE06's thermodynamic levels in two silicate glasses failed against redox potentials in melts: under 80% of pairs were in order, and changes were worse than predicting none. A melt compensates each charge and these cells don't, and the errors follow the defect's charge, by about 1 eV for each unit.", "definitions": "A level is the Fermi level at which two relaxed charges are equal in energy, whatever barrier lies between them. A vertical level keeps the atoms of its first charge, and has no attraction between electron and hole. Each method's edges are its own highest filled and lowest empty levels of the same cell with nothing added. They can be tail states, and they and the film's own traps can lie on the miscoordinated atoms that a fast quench leaves. U is the level at which a charge gains an electron less that at which it loses one. It is given only at sites where every carrier is on or beside the defect, and the spin on the Ag changes in both steps with no bond between anions made or broken, so its mean needn't be the difference of the mean levels. A carrier counts as spread if under about half of it lies in a sphere of 15 atoms' volume. So small a cell can't hold a shallow, hydrogen-like state. A state with no unpaired electron is spin-restricted. Each method has its own state of each charge, which is the lowest that it found before any correction, except that one with a spread carrier has to be 0.7 eV lower to count, and one with a carrier trapped elsewhere 0.5 eV. Charges that weren't tried can be lower, as the film itself can trap further carriers. A bond is any contact within 0.45 Å of the covalent radii's sum that no third atom bridges at over 80°. But two cations, or two anions, that have two N or O neighbours in common count as bonded only if they share a filled orbital near the gap. Formation energies have the Fermi level at the method's own valence edge, and exchange atoms with fcc Ag. They leave out what the glass itself gained, where undoing the defect shows a gain. If the Ag held all the change, its formal valence would be the charge.", "charges_tried": ["+3", "+2", "+1", "0", "−1"], "sites": 6, "levels": [{"charges": "+3/+2", "above_valence_edge_in_hse06_ev": null, "below_conduction_edge_in_hse06_ev": null, "above_valence_edge_by_site_in_hse06_ev": [1.33, null, 1.74, 1.75, 1.33, 0.92], "above_valence_edge_where_all_carriers_are_on_or_beside_the_defect_in_hse06_ev": null, "above_valence_edge_in_r2scan_ev": null, "notes_on_hse06": ["At 4 of the 6 sites a carrier lies mainly on the film's atoms beyond the defect's first neighbours at charge +3, in a trap that the film has anyway or that the defect made.", "At 1 of the 6 sites there is no value, as at charge +3 two holes may do better in the bond that they make in the cell with nothing added, which the search didn't settle."]}, {"charges": "+2/+1", "above_valence_edge_in_hse06_ev": {"mean": 0.97, "standard_deviation": 0.27, "sites": 6}, "below_conduction_edge_in_hse06_ev": {"mean": 4.24, "standard_deviation": 0.15, "sites": 6}, "above_valence_edge_by_site_in_hse06_ev": [1.23, 1.18, 0.86, 0.5, 0.96, 1.1], "above_valence_edge_in_r2scan_ev": {"mean": 0.42, "standard_deviation": 0.28, "sites": 6}}, {"charges": "+1/0", "above_valence_edge_in_hse06_ev": {"mean": 4.31, "standard_deviation": 0.21, "sites": 6}, "below_conduction_edge_in_hse06_ev": {"mean": 0.9, "standard_deviation": 0.19, "sites": 6}, "above_valence_edge_by_site_in_hse06_ev": [4.51, 4.53, 4.43, 4.14, 4.02, 4.24], "above_valence_edge_where_all_carriers_are_on_or_beside_the_defect_in_hse06_ev": {"mean": 4.27, "standard_deviation": 0.2, "sites": 5}, "above_valence_edge_in_r2scan_ev": {"mean": 3.45, "standard_deviation": 0.23, "sites": 6}, "notes_on_hse06": ["At 1 of the 6 sites a carrier lies mainly on the film's atoms beyond the defect's first neighbours at charge 0, in a trap that the film has anyway or that the defect made."]}, {"charges": "0/−1", "above_valence_edge_in_hse06_ev": {"mean": 4.03, "standard_deviation": 0.33, "sites": 6}, "below_conduction_edge_in_hse06_ev": {"mean": 1.18, "standard_deviation": 0.27, "sites": 6}, "above_valence_edge_by_site_in_hse06_ev": [3.92, 4.69, 3.97, 3.79, 3.88, 3.93], "above_valence_edge_where_all_carriers_are_on_or_beside_the_defect_in_hse06_ev": {"mean": 3.9, "standard_deviation": 0.07, "sites": 5}, "above_valence_edge_in_r2scan_ev": {"mean": 3.18, "standard_deviation": 0.35, "sites": 6}, "notes_on_hse06": ["At 1 of the 6 sites a carrier lies mainly on the film's atoms beyond the defect's first neighbours at charge 0 and −1, in a trap that the film has anyway or that the defect made."]}, {"charges": "+3/+1", "above_valence_edge_in_hse06_ev": null, "below_conduction_edge_in_hse06_ev": null, "above_valence_edge_by_site_in_hse06_ev": [1.28, null, 1.3, 1.12, 1.15, 1.01], "above_valence_edge_where_all_carriers_are_on_or_beside_the_defect_in_hse06_ev": null, "above_valence_edge_in_r2scan_ev": null, "notes_on_hse06": ["At 4 of the 6 sites a carrier lies mainly on the film's atoms beyond the defect's first neighbours at charge +3, in a trap that the film has anyway or that the defect made.", "At 1 of the 6 sites there is no value, as at charge +3 two holes may do better in the bond that they make in the cell with nothing added, which the search didn't settle."]}, {"charges": "+1/−1", "above_valence_edge_in_hse06_ev": {"mean": 4.17, "standard_deviation": 0.24, "sites": 6}, "below_conduction_edge_in_hse06_ev": {"mean": 1.04, "standard_deviation": 0.19, "sites": 6}, "above_valence_edge_by_site_in_hse06_ev": [4.22, 4.61, 4.2, 3.96, 3.95, 4.09], "above_valence_edge_where_all_carriers_are_on_or_beside_the_defect_in_hse06_ev": {"mean": 4.08, "standard_deviation": 0.13, "sites": 5}, "above_valence_edge_in_r2scan_ev": {"mean": 3.32, "standard_deviation": 0.26, "sites": 6}, "notes_on_hse06": ["At 1 of the 6 sites a carrier lies mainly on the film's atoms beyond the defect's first neighbours at charge −1, in a trap that the film has anyway or that the defect made."]}], "vertical_levels": [{"from_charge": "+2", "to_charge": "+3", "above_valence_edge_in_hse06_ev": {"mean": -0.32, "standard_deviation": 0.12, "sites": 4}, "below_conduction_edge_in_hse06_ev": {"mean": 5.6, "standard_deviation": 0.08, "sites": 4}, "above_valence_edge_by_site_in_hse06_ev": [-0.31, -0.16, null, null, -0.42, -0.41], "notes_on_hse06": ["At 4 of the 6 sites it lies within the valence band.", "At 2 of the 6 sites there is no value, as a carrier lay away from the defect, the orbital nearest the gap wasn't the defect's, the changed state wasn't found on it, a calculation failed, or a relaxed state is in doubt. Any mean leaves such sites out."]}, {"from_charge": "+2", "to_charge": "+1", "above_valence_edge_in_hse06_ev": {"mean": 2.26, "standard_deviation": 0.29, "sites": 6}, "below_conduction_edge_in_hse06_ev": {"mean": 2.95, "standard_deviation": 0.19, "sites": 6}, "above_valence_edge_by_site_in_hse06_ev": [2.23, 2.77, 2.13, 1.91, 2.32, 2.19]}, {"from_charge": "+1", "to_charge": "+2", "above_valence_edge_in_hse06_ev": {"mean": 0.01, "standard_deviation": 0.2, "sites": 5}, "below_conduction_edge_in_hse06_ev": {"mean": 5.25, "standard_deviation": 0.19, "sites": 5}, "above_valence_edge_by_site_in_hse06_ev": [0.3, -0.08, -0.19, null, -0.11, 0.13], "notes_on_hse06": ["At 3 of the 6 sites it lies within the valence band.", "At 1 of the 6 sites there is no value, as a carrier lay away from the defect, the orbital nearest the gap wasn't the defect's, the changed state wasn't found on it, or a calculation failed. Any mean leaves such sites out."]}, {"from_charge": "0", "to_charge": "+1", "above_valence_edge_in_hse06_ev": {"mean": 2.93, "standard_deviation": 0.22, "sites": 5}, "below_conduction_edge_in_hse06_ev": {"mean": 2.25, "standard_deviation": 0.29, "sites": 5}, "above_valence_edge_by_site_in_hse06_ev": [2.7, null, 3.25, 2.92, 2.76, 3.0], "notes_on_hse06": ["At 1 of the 6 sites there is no value, as a carrier lay away from the defect, the orbital nearest the gap wasn't the defect's, the changed state wasn't found on it, or a calculation failed. Any mean leaves such sites out."]}, {"from_charge": "0", "to_charge": "−1", "above_valence_edge_in_hse06_ev": {"mean": 4.8, "standard_deviation": 0.08, "sites": 5}, "below_conduction_edge_in_hse06_ev": {"mean": 0.38, "standard_deviation": 0.16, "sites": 5}, "above_valence_edge_by_site_in_hse06_ev": [4.71, null, 4.93, 4.78, 4.77, 4.82], "notes_on_hse06": ["At 1 of the 6 sites there is no value, as a carrier lay away from the defect, the orbital nearest the gap wasn't the defect's, the changed state wasn't found on it, or a calculation failed. Any mean leaves such sites out."]}, {"from_charge": "−1", "to_charge": "0", "above_valence_edge_in_hse06_ev": {"mean": 2.94, "standard_deviation": 0.11, "sites": 5}, "below_conduction_edge_in_hse06_ev": {"mean": 2.24, "standard_deviation": 0.05, "sites": 5}, "above_valence_edge_by_site_in_hse06_ev": [3.08, null, 2.88, 2.79, 2.95, 3.02], "notes_on_hse06": ["At 1 of the 6 sites there is no value, as a carrier lay away from the defect, the orbital nearest the gap wasn't the defect's, the changed state wasn't found on it, or a calculation failed. Any mean leaves such sites out."]}], "u_by_charge_in_hse06_ev": {"+1": {"mean": 3.34, "standard_deviation": 0.26, "sites": 5}, "0": {"mean": -0.37, "standard_deviation": 0.17, "sites": 5}}, "states_in_hse06": [{"charge": "+3", "sites_by_where_its_carriers_lie": null, "sites_where_it_is_the_lowest_of_the_charges_tried_somewhere_in_the_gap": 5, "sites_where_the_lowest_charge_is_unknown_as_one_has_no_energy": 1, "sites_by_unpaired_electrons": null, "sites_with_a_new_bond_between_anions": null, "bonds_of_the_added_Ag": null, "formation_energy_in_r2scan_ev": null}, {"charge": "+2", "sites_by_where_its_carriers_lie": {"on or beside the defect": 6}, "sites_where_it_is_the_lowest_of_the_charges_tried_somewhere_in_the_gap": 1, "sites_where_the_lowest_charge_is_unknown_as_one_has_no_energy": 1, "sites_by_unpaired_electrons": {"1": 6}, "sites_by_element_with_most_spin": {"Ag": 6}, "spin_on_the_added_Ag_where_the_state_has_unpaired_electrons": {"mean": 0.43, "standard_deviation": 0.03, "sites": 6}, "bonds_of_the_added_Ag": {"O": {"mean_number": 5.0, "mean_length_angstrom": 2.25}}, "formation_energy_in_r2scan_ev": {"mean": -1.24, "standard_deviation": 0.78, "sites": 6}}, {"charge": "+1", "sites_by_where_its_carriers_lie": {"on or beside the defect": 6}, "sites_where_it_is_the_lowest_of_the_charges_tried_somewhere_in_the_gap": 5, "sites_where_the_lowest_charge_is_unknown_as_one_has_no_energy": 1, "sites_by_unpaired_electrons": {"0": 6}, "bonds_of_the_added_Ag": {"O": {"mean_number": 4.0, "mean_length_angstrom": 2.35}}, "formation_energy_in_r2scan_ev": {"mean": -0.82, "standard_deviation": 0.6, "sites": 6}}, {"charge": "0", "sites_by_where_its_carriers_lie": {"on or beside the defect": 5, "some trapped elsewhere in the film": 1}, "sites_where_it_is_the_lowest_of_the_charges_tried_somewhere_in_the_gap": 0, "sites_where_the_lowest_charge_is_unknown_as_one_has_no_energy": 1, "sites_by_unpaired_electrons": {"1": 6}, "sites_by_element_with_most_spin": {"Ag": 5, "Zr": 1}, "the_guests_spin_and_bonds_are_of": "the 5 of these sites with no carrier elsewhere", "spin_on_the_added_Ag_where_the_state_has_unpaired_electrons": {"mean": 0.31, "standard_deviation": 0.03, "sites": 5}, "bonds_of_the_added_Ag": {"O": {"mean_number": 3.0, "mean_length_angstrom": 2.42}, "Zr": {"mean_number": 1.8, "mean_length_angstrom": 2.96}}, "formation_energy_in_r2scan_ev": {"mean": 2.63, "standard_deviation": 0.53, "sites": 6}}, {"charge": "−1", "sites_by_where_its_carriers_lie": {"on or beside the defect": 5, "some trapped elsewhere in the film": 1}, "sites_where_it_is_the_lowest_of_the_charges_tried_somewhere_in_the_gap": 5, "sites_where_the_lowest_charge_is_unknown_as_one_has_no_energy": 1, "sites_by_unpaired_electrons": {"0": 6}, "the_guests_spin_and_bonds_are_of": "the 5 of these sites with no carrier elsewhere", "bonds_of_the_added_Ag": {"O": {"mean_number": 2.0, "mean_length_angstrom": 2.47}, "Zr": {"mean_number": 2.0, "mean_length_angstrom": 2.84}}, "formation_energy_in_r2scan_ev": {"mean": 5.81, "standard_deviation": 0.41, "sites": 6}}], "film": {"cells": 6, "atoms_in_a_cell": {"O": 72, "Zr": 36}, "atoms_of_all_its_cells_by_number_of_bonds_in_r2scan": {"O": {"2": 12, "3": 262, "4": 156, "5": 2}, "Zr": {"5": 6, "6": 79, "7": 109, "8": 21, "9": 1}}, "density_in_r2scan_rvv10_g_per_cm3": 5.51, "static_dielectric_constant_in_r2scan": 21.55, "electronic_dielectric_constant_in_r2scan": 4.72, "gap_in_hse06_ev": 5.21, "gap_in_r2scan_ev": 4.05, "cells_found_to_trap_one_hole_stably_with_nothing_added_in_hse06": "6 of 6", "level_of_that_hole_above_valence_edge_in_hse06_ev": {"mean": 0.97, "standard_deviation": 0.06, "sites": 6}, "cells_found_to_trap_one_electron_stably_with_nothing_added_in_hse06": "6 of 6", "level_of_that_electron_above_valence_edge_in_hse06_ev": {"mean": 4.61, "standard_deviation": 0.12, "sites": 6}}, "run_times": ["a batch of r²SCAN relaxations in our DFT code, 142 runs (108 to 109 atoms): 10 to 666 s each on 16 vCPUs (AMD EPYC, Intel Xeon).", "a batch of HSE06 relaxations in our DFT code, 43 runs (108 to 109 atoms): 34 to 423 s each on 16 vCPUs (AMD EPYC, Intel Xeon).", "a batch of HSE06 single points in our DFT code, 6 runs (109 atoms): 242 to 596 s each on 16 vCPUs (AMD EPYC).", "a further HSE06 relaxation in our DFT code, 8 runs (109 atoms): 51 to 742 s each on 16 vCPUs (Intel Xeon).", "a further r²SCAN relaxation in our DFT code, 6 runs (109 atoms): 19 to 138 s each on 16 vCPUs (Intel Xeon)."]}